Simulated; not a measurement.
{"formula": "SrGa2O4", "space_group": "P2_1/c", "property": "vacancy", "of": {"defect": "O vacancy", "site": ["O", "4e", 0.2594, 0.5859, 0.5395], "charge": 0}, "method": {"name": "r²SCAN supercell, relaxed in a fixed cell", "program": "dft", "known_error": "In 25 pure metals the vacancy's energy was 0.3 eV from the measured one on average and up to 1.1 eV off, and O's in twelve oxides 0.8 eV and up to 1.9; no alloy or metallic compound was checked, and of magnetic compounds only two oxides, whose O vacancies were 0.3 and 0.9 eV too high."}, "notes": ["It is in a supercell of 112 atoms that repeats every 12.3 Å.", "In the compound the chemical potential of O is at most its element's, and wherever it is lower, the vacancy costs less by as much.", "Only the neutral defect was calculated, though in a crystal with a gap a charged one may cost less.", "An element's sites are numbered in the order in which the structure lists them.", "The remaining notes are on the crystal's structure and ground state.", "The gap in r²SCAN is typically 20 to 30% too narrow, by our tests."], "structure": {"cell": {"a": 8.387, "b": 8.99, "c": 10.687, "beta": 93.98}, "sites": [["Sr", "4e", 0.0041, 0.2119, 0.3692], ["Sr", "4e", 0.4639, 0.7374, 0.151], ["Ga", "4e", 0.1777, 0.0559, 0.1402], ["Ga", "4e", 0.2201, 0.5645, 0.3697], ["Ga", "4e", 0.2945, 0.1078, 0.6206], ["Ga", "4e", 0.3043, 0.5948, 0.8901], ["O", "4e", 0.0212, 0.0114, 0.8203], ["O", "4e", 0.1524, 0.2439, 0.076], ["O", "4e", 0.2173, 0.5647, 0.0419], ["O", "4e", 0.2261, 0.7495, 0.2926], ["O", "4e", 0.2594, 0.5859, 0.5395], ["O", "4e", 0.2829, 0.0792, 0.2983], ["O", "4e", 0.3516, 0.0585, 0.7859], ["O", "4e", 0.4903, 0.161, 0.5669]], "relaxed_in": "r²SCAN", "starting_structure": "a calculated one from the Materials Project"}, "values": {"formation_energy_with_its_atom_put_in_its_element_eV": 4.14, "the_same_with_no_atom_moved_eV": 4.86, "element_as": "O₂ molecules", "change_of_net_moment_muB": 0.0}, "ground_state": {"method": "r²SCAN", "program": "dft", "energy_above_hull_meV_per_atom": 0, "magnetic_order": "none"}, "notes_on_the_results": {"notes": ["Of the sites that DFT relaxed, the cheapest is O5.", "Relaxing moves the nearest atoms: 2 Ga by 0.22 Å inwards on average. The only distance that shortens by 0.4 Å or more, to under 3.6 Å, is Ga–Ga, from 3.13 to 2.57 Å.", "The crystal's gap in r²SCAN is 3.85 eV, and the vacancy leaves 2.0 electrons in it, about 1.0 eV above the valence band.", "A learned potential (PET-OMat) gave DFT its first guesses, and found no other low minimum by pushing the atoms around this vacancy. From the undistorted crystal, DFT reached the same energy. Also relaxed: O2, 0.07 eV higher (its largest move is Ga's 0.36 Å, its shortest new contact is Ga–Ga at 2.57 Å and its highest filled level lies about 1.0 eV above the valence band); O1, 0.09 eV higher (its largest move is O's 0.56 Å, its shortest new contact is Ga–Ga at 2.54 Å and its highest filled level lies about 1.3 eV above the valence band); O8, 0.16 eV higher (its largest move is Ga's 0.39 Å, its shortest new contact is Ga–Ga at 2.60 Å and its highest filled level lies about 1.2 eV above the valence band); O7, 0.26 eV higher; O4, 0.31 eV higher; O6, 0.32 eV higher; O3, 0.33 eV higher."]}, "run_times": {"this_property": ["The learned potential PET-OMat, relaxations of a supercell with a vacancy (111 atoms, 8 defect positions): 2.6 min on 16 vCPUs (AMD EPYC).", "r²SCAN relaxation in a fixed cell, 16 runs (9 k-points): from 46 s (111 atoms, 5 steps) to 2.5 min (111 atoms, 6 steps) on 16 vCPUs, summing to 33 min.", "r²SCAN single point, 43 runs: from 18 s (56 atoms, 18 k-points) to 4.2 min (111 atoms, 9 k-points, spin-polarised) on 16 vCPUs, summing to 1.7 h.", "Together these used 36 vCPU-hours.", "Its runs, timed or not, include those on the perfect crystal, but not any shared ones behind its element's energy."]}}